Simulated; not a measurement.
{"material": "amorphous SiO₂/largely crystalline HfO₂ with an oxide layer of 75% Li and 25% Sr", "family": "dipole layers between amorphous silica and largely crystalline hafnia", "design": {"dopant": "Sr", "codopant": "Li", "share": 75}, "added_cations_1e14_per_cm2": {"Li": 5.44, "Sr": 1.81}, "method": "Learned potentials made this structure. NEP89 quenched the two films, and PET-MAD relaxed them, and then, with every mass set to 25 u, melted the middle of the stack at 5000 K, held it at 3200 K for 4.5 ps, cooled it to 1400 K in 9 ps and then to 100 K, and relaxed it. r²SCAN at 500 eV (PAW, Γ point, dipole correction) then relaxed it for up to 12 steps, towards 0.12 eV/Å. Atoms tagged 0 stayed where the potentials put them, and those tagged 2 moved as one body. The undoped stacks' and crystalline oxides' values were calculated beforehand in the DFT code, with the same PAW files. A threshold shift is the vacuum step of a blank, which is the same stack with a layer of HfO₂, less this stack's.", "check_against_measurements": "This method missed its check: for six elements, differences between mean shifts were 0.32 V off, where 0.25 was allowed and predicting no change gives 0.44. That supports a large change's direction, and not its size. The other quantities are unchecked. No measured shift was compared for Li. Measured with Sr alone, in other stacks: the most negative of five caps of unknown dose (Kirsch et al., Applied Physics Letters, 2008), whose shifts were 0.25 to 0.6 V in size (Sivasubramani et al., VLSI Symposium 2007).", "limits": "There is no silicon channel, gate metal or fixed charge, and the layer was put at the interface by hand. The potentials have no explicit long-range electrostatics. PET-MAD's energies favour large dipoles more than r²SCAN's do, so it probably exaggerates differences between layers. The slab's free faces can set its gap. The melt's height is fixed by an assumed volume for each oxide, which the added thickness mostly repeats.", "note": "This is one small glass. Its step scatters from glass to glass by 0.6 to 1.2 V, depending on the layer, so only the mean of many is a prediction. A state's shares are as the DFT code divides it among the atoms, and another division would give other shares.", "zero_of_the_shifts": "The blank only adds HfO₂ to HfO₂, which should shift nothing, yet its vacuum step lies 0.26 ± 0.05 V from that of the stack with no layer, for an unknown cause. So the zero of these shifts is unsure by about that much, and those from the blank were mostly more negative than the measured ones.", "threshold_shift_of_all_cells_V": {"mean": -1.035, "standard_error": 0.076, "cells": 128, "mean_from_the_stack_with_no_layer": -0.77}, "r2SCAN": {"vacuum_step_hafnia_less_silica_eV": -0.056, "slab_gap_eV": 4.072, "highest_filled_state_shares": {"O": 0.95, "Si": 0.0, "Hf": 0.04, "Sr": 0.0, "Li": 0.0}, "lowest_empty_state_shares": {"O": 0.61, "Si": 0.1, "Hf": 0.14, "Sr": 0.05, "Li": 0.1}, "threshold_shift_V": -1.173, "largest_force_left_eV_per_angstrom": 0.099, "dopants": {"Li": {"effective_coordination_number": 2.61, "oxygen_bond_angstrom": 1.919, "share_of_its_oxygens_on_Si": 0.44, "share_of_its_oxygens_on_Hf": 0.81}, "Sr": {"effective_coordination_number": 6.86, "oxygen_bond_angstrom": 2.67, "share_of_its_oxygens_on_Si": 0.56, "share_of_its_oxygens_on_Hf": 0.62}}, "Si_O_Si_bridges": 42, "oxygens_on_one_Si": 12, "O_O_bonds": 0}, "structure_from_the_learned_potentials": {"cell_angstrom": [10.5, 10.5, 28.0], "elements": "O Si O O Si Si O O O O O Si O Si O Si O O Si O O O O Si Si O Si O Si O Si O O O Si Si O O Si O O O Si O Si O Si Si Si O O O Si Si O O O Si O O O O O O O Si O O O O O O O O O Hf Hf O O O O O O O O Hf O O O O O O O Hf O O O O O O Hf Hf O O O O Hf O Hf Hf O O O Hf Hf O O O O Hf O O O Hf O Hf O O O Hf Hf Hf O Hf O Hf O Hf Hf Hf Hf O O Hf Sr Sr O Li Li Li O O Li Li O Li O", "tags": "1000001100100110001011011011110010101011100100010011000011100010000010102122111222221221122212122111122111111221111212211121222222222211112211111111111111111", "positions_angstrom": [[8.43, 9.373, 9.714], [5.124, 1.172, 6.298], [5.323, 3.706, 8.636], [8.865, 1.651, 6.001], [7.66, 2.62, 6.52], [10.136, 1.412, 6.971], [5.27, 1.04, 12.834], [10.444, 2.881, 13.283], [8.237, 4.099, 6.268], [4.528, 6.225, 8.642], [1.833, 1.295, 12.309], [8.641, 9.618, 8.128], [7.549, 8.554, 5.276], [1.535, 2.6, 13.228], [0.964, 3.51, 10.209], [0.167, 6.698, 8.662], [8.772, 8.165, 7.426], [3.753, 8.69, 9.103], [3.003, 10.059, 9.504], [9.89, 0.076, 7.85], [8.836, 3.274, 10.344], [2.406, 3.816, 12.434], [0.75, 8.021, 7.866], [0.145, 6.541, 11.623], [10.418, 8.887, 13.663], [2.434, 0.303, 8.162], [7.284, 8.64, 10.678], [6.506, 9.953, 11.29], [2.06, 4.419, 10.933], [3.384, 4.369, 10.06], [5.025, 7.752, 8.687], [9.002, 6.321, 5.458], [6.161, 1.826, 10.395], [10.246, 2.674, 8.0], [0.859, 0.342, 11.429], [6.013, 2.256, 8.833], [0.377, 7.667, 12.707], [3.163, 4.462, 7.239], [10.16, 2.692, 9.691], [0.848, 1.333, 19.042], [4.04, 0.386, 10.43], [3.552, 1.296, 5.918], [1.809, 5.321, 6.936], [2.83, 6.246, 14.53], [9.44, 5.14, 6.486], [1.423, 5.681, 8.49], [2.34, 0.419, 6.552], [10.317, 1.656, 17.852], [8.935, 7.883, 5.818], [7.305, 10.165, 7.404], [1.715, 9.833, 10.501], [6.204, 8.354, 19.012], [4.047, 4.688, 8.631], [1.264, 8.144, 6.317], [5.156, 1.198, 7.936], [0.493, 4.634, 6.216], [6.222, 7.879, 9.711], [5.373, 0.648, 11.315], [10.343, 1.212, 10.474], [9.471, 5.82, 7.964], [0.996, 1.225, 6.146], [10.416, 8.448, 5.413], [7.755, 7.595, 11.741], [2.024, 6.709, 6.07], [6.22, 2.295, 5.808], [6.49, 9.203, 6.355], [7.465, 2.416, 8.124], [5.609, 8.139, 7.211], [10.142, 7.018, 10.137], [2.268, 9.375, 6.03], [9.605, 5.413, 12.112], [5.518, 10.246, 5.621], [4.397, 5.091, 22.674], [1.046, 8.514, 19.121], [6.881, 10.34, 20.906], [8.356, 3.34, 22.293], [5.332, 8.495, 17.206], [4.691, 10.22, 17.934], [3.344, 4.927, 18.602], [1.631, 3.337, 20.907], [4.399, 8.589, 22.67], [6.878, 3.341, 20.91], [9.604, 3.349, 20.706], [4.399, 1.59, 22.671], [2.181, 9.796, 17.079], [5.766, 5.091, 21.2], [4.357, 10.342, 20.713], [1.606, 5.914, 11.295], [5.422, 4.907, 13.787], [1.632, 6.837, 20.909], [1.957, 1.585, 22.721], [9.651, 1.592, 22.659], [0.358, 2.975, 17.027], [0.518, 5.088, 21.192], [8.94, 8.842, 14.242], [7.211, 8.592, 22.722], [1.956, 5.085, 22.722], [8.754, 2.023, 18.178], [9.221, 7.739, 17.127], [6.379, 6.653, 16.443], [7.986, 7.788, 15.656], [0.521, 8.586, 21.19], [4.353, 6.842, 20.715], [0.795, 5.295, 19.084], [6.956, 9.343, 16.287], [4.407, 4.204, 16.121], [9.354, 4.574, 13.962], [10.009, 0.224, 17.094], [10.492, 5.038, 17.294], [0.522, 1.586, 21.189], [7.212, 1.589, 22.72], [0.959, 8.856, 14.932], [7.89, 3.409, 14.657], [2.98, 0.251, 18.628], [7.595, 3.524, 18.894], [1.957, 8.588, 22.721], [0.047, 5.179, 15.287], [6.88, 6.84, 20.911], [1.634, 10.338, 20.904], [6.456, 4.807, 15.529], [8.667, 4.94, 17.919], [3.291, 2.045, 17.921], [9.65, 5.093, 22.666], [4.643, 3.52, 18.211], [9.652, 8.589, 22.662], [8.357, 6.838, 22.294], [4.352, 3.346, 20.716], [9.604, 6.841, 20.705], [7.21, 5.09, 22.724], [3.102, 3.336, 22.3], [8.358, 10.339, 22.291], [5.769, 1.59, 21.199], [9.607, 10.341, 20.705], [3.104, 10.336, 22.297], [3.634, 7.438, 17.448], [3.582, 4.5, 14.35], [6.044, 2.007, 19.096], [2.394, 6.58, 18.842], [3.103, 6.836, 22.3], [5.77, 8.591, 21.199], [0.369, 8.901, 17.322], [6.586, 3.419, 17.062], [6.071, 4.901, 19.124], [2.692, 7.86, 15.634], [7.524, 10.401, 18.531], [8.253, 1.578, 12.102], [2.354, 2.752, 14.61], [7.107, 6.644, 18.915], [2.154, 2.469, 16.452], [7.955, 2.378, 16.234], [10.409, 10.16, 12.573], [4.328, 8.829, 15.263], [4.903, 10.341, 14.27], [8.602, 5.118, 10.434], [1.266, 6.87, 17.049], [6.905, 6.463, 12.876], [7.912, 6.026, 14.459]]}, "structure_after_r2SCAN": {"cell_angstrom": [10.5, 10.5, 28.0], "elements": "O Si O O Si Si O O O O O Si O Si O Si O O Si O O O O Si Si O Si O Si O Si O O O Si Si O O Si O O O Si O Si O Si Si Si O O O Si Si O O O Si O O O O O O O Si O O O O O O O O O Hf Hf O O O O O O O O Hf O O O O O O O Hf O O O O O O Hf Hf O O O O Hf O Hf Hf O O O Hf Hf O O O O Hf O O O Hf O Hf O O O Hf Hf Hf O Hf O Hf O Hf Hf Hf Hf O O Hf Sr Sr O Li Li Li O O Li Li O Li O", "tags": "1000001100100110001011011011110010101011100100010011000011100010000010102122111222221221122212122111122111111221111212211121222222222211112211111111111111111", "positions_angstrom": [[8.416, 9.388, 9.711], [5.124, 1.172, 6.298], [5.323, 3.706, 8.636], [8.865, 1.651, 6.001], [7.66, 2.62, 6.52], [10.136, 1.412, 6.971], [5.399, 1.162, 12.797], [10.453, 2.937, 13.244], [8.237, 4.099, 6.268], [4.528, 6.225, 8.642], [1.879, 1.422, 12.231], [8.641, 9.618, 8.128], [7.549, 8.554, 5.276], [1.551, 2.708, 13.177], [0.885, 3.662, 10.173], [0.167, 6.698, 8.662], [8.772, 8.165, 7.426], [3.753, 8.69, 9.103], [3.024, 10.073, 9.509], [9.89, 0.076, 7.85], [8.791, 3.35, 10.334], [2.343, 3.965, 12.375], [0.75, 8.021, 7.866], [0.195, 6.657, 11.556], [10.374, 9.037, 13.526], [2.434, 0.303, 8.162], [7.286, 8.631, 10.67], [6.492, 9.91, 11.315], [2.02, 4.536, 10.867], [3.366, 4.361, 10.039], [5.025, 7.752, 8.687], [9.002, 6.321, 5.458], [6.202, 1.796, 10.364], [10.246, 2.674, 8.0], [0.886, 0.47, 11.369], [6.013, 2.256, 8.833], [0.396, 7.83, 12.589], [3.163, 4.462, 7.239], [10.118, 2.777, 9.678], [0.811, 1.559, 18.782], [4.072, 0.382, 10.441], [3.552, 1.296, 5.918], [1.809, 5.321, 6.936], [2.849, 6.436, 14.332], [9.44, 5.14, 6.486], [1.423, 5.681, 8.49], [2.34, 0.419, 6.552], [10.285, 1.9, 17.594], [8.935, 7.883, 5.818], [7.305, 10.165, 7.404], [1.724, 9.899, 10.493], [6.193, 8.596, 18.766], [4.047, 4.688, 8.631], [1.264, 8.144, 6.317], [5.156, 1.198, 7.936], [0.493, 4.634, 6.216], [6.225, 7.889, 9.692], [5.421, 0.654, 11.307], [10.37, 1.311, 10.414], [9.471, 5.82, 7.964], [0.996, 1.225, 6.146], [10.416, 8.448, 5.413], [7.764, 7.526, 11.672], [2.024, 6.709, 6.07], [6.22, 2.295, 5.808], [6.49, 9.203, 6.355], [7.465, 2.416, 8.124], [5.609, 8.139, 7.211], [10.121, 7.096, 10.094], [2.268, 9.375, 6.03], [9.721, 5.475, 12.03], [5.518, 10.246, 5.621], [4.366, 5.342, 22.418], [1.054, 8.802, 18.868], [6.85, 10.591, 20.651], [8.325, 3.591, 22.038], [5.306, 8.716, 16.978], [4.661, 10.442, 17.684], [3.306, 5.16, 18.368], [1.6, 3.588, 20.652], [4.368, 8.84, 22.415], [6.847, 3.592, 20.655], [9.573, 3.6, 20.45], [4.368, 1.841, 22.415], [2.172, 10.004, 16.824], [5.735, 5.342, 20.945], [4.326, 10.593, 20.458], [1.666, 6.074, 11.179], [5.424, 5.076, 13.591], [1.6, 7.088, 20.654], [1.926, 1.836, 22.465], [9.62, 1.843, 22.404], [0.316, 3.243, 16.81], [0.487, 5.338, 20.937], [8.873, 8.991, 14.023], [7.18, 8.842, 22.466], [1.925, 5.336, 22.467], [8.726, 2.241, 17.94], [9.211, 7.935, 16.896], [6.338, 6.844, 16.226], [7.943, 7.949, 15.461], [0.49, 8.837, 20.935], [4.322, 7.093, 20.46], [0.758, 5.536, 18.844], [6.934, 9.541, 16.037], [4.401, 4.424, 15.941], [9.374, 4.682, 13.845], [9.997, 0.482, 16.798], [10.451, 5.321, 17.066], [0.49, 1.837, 20.934], [7.181, 1.84, 22.465], [0.891, 9.03, 14.797], [7.871, 3.498, 14.445], [2.947, 0.433, 18.407], [7.567, 3.749, 18.654], [1.926, 8.839, 22.466], [0.122, 5.373, 15.063], [6.849, 7.091, 20.656], [1.603, 10.589, 20.649], [6.457, 4.969, 15.359], [8.6, 5.152, 17.587], [3.275, 2.25, 17.76], [9.619, 5.343, 22.411], [4.603, 3.734, 18.012], [9.62, 8.84, 22.406], [8.326, 7.089, 22.039], [4.32, 3.596, 20.46], [9.573, 7.092, 20.45], [7.178, 5.341, 22.468], [3.071, 3.587, 22.044], [8.326, 10.59, 22.036], [5.738, 1.84, 20.944], [9.576, 10.592, 20.45], [3.073, 10.587, 22.041], [3.622, 7.651, 17.225], [3.585, 4.687, 14.176], [6.036, 2.229, 18.864], [2.374, 6.813, 18.617], [3.072, 7.087, 22.044], [5.738, 8.842, 20.943], [0.349, 9.152, 17.071], [6.556, 3.573, 16.839], [6.051, 5.136, 18.869], [2.676, 8.058, 15.433], [7.493, 10.632, 18.29], [8.243, 1.72, 12.221], [2.41, 2.888, 14.522], [7.06, 6.877, 18.676], [2.125, 2.728, 16.344], [7.891, 2.51, 16.032], [10.401, 10.327, 12.493], [4.305, 9.011, 15.038], [4.974, 10.553, 14.253], [8.584, 5.214, 10.466], [1.246, 7.109, 16.832], [6.753, 6.46, 12.784], [7.935, 6.13, 14.322]]}, "run_times": ["melt and quench of 2 cells with the learned potential PET-MAD, 64 runs (157 atoms): 3,216 to 5,076 s each on 4 vCPUs (AMD EPYC).", "r²SCAN relaxation, 128 runs (157 atoms): 80 to 782 s each on 16 vCPUs (AMD EPYC, Intel Xeon).", "HSE06 single point, 4 runs (157 atoms): 375 to 654 s each on 16 vCPUs (AMD EPYC)."]}